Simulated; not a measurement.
{"step": "CHCHCH* → C2H2* + CH*", "face": "tetragonal MoSi₂(112)", "about": "Part of a network of reactions for the thermal atomic layer deposition of MoSi2 on itself. The slab was cut from the crystal at rev-vdW-DF2's lattice (a = 3.215, c = 7.867 Å), and is 8.3 Å thick, with its lowest 57% of atoms held and Si outermost. In rev-vdW-DF2 it had the lowest surface energy of 19 endings of 9 low-index faces that aren't polar, each in its smallest cell, at chemical potentials midway between those of the film's equilibria with its two neighbouring solids. In rev-vdW-DF2's tests of this slab with Cl, CO and an adatom, a finer k-mesh than the energies' moved an energy of adsorption by up to 0.02 eV (1.8%), a wider cell (where the site was the same) by 0.03 eV (2.3%), and more held layers by 0.09 eV (7.4%), where the percentages are of those energies' mean size. Its outer atoms shift off their symmetric places, in patterns that lie within 0.02 eV a cell of one another. The film is taken to be this form of the crystal, though it may grow in another, or be amorphous.", "method": "Plane-wave PAW DFT in our DFT code. rev-vdW-DF2 made the structures and vibrations, from starts that learned potentials proposed, and r²SCAN+rVV10, optB88-vdW and RPBE are single points on those structures. optB88-vdW is close kin to rev-vdW-DF2, so their agreement shows little, and RPBE has no dispersion, so it binds large fragments too weakly. A star marks what is adsorbed. Each fragment is alone in its cell on a clean face, where a film that grows is crowded and rough. Energies are electronic, with no zero-point energy unless they say so. The slab is Mo24Si60, with its lowest 48 atoms held, in a cell of 1.24 nm² by 25 Å, with a dipole correction. Its k-mesh is 2×2 shifted for structures and 3×3 for energies, which are extrapolated from a Gaussian smearing of 0.2 eV. Each energy had a search for lower electronic states. rev-vdW-DF2's also tested for a magnet, and the other methods have spin only where it found one. Wavenumbers are with the slab held still, so by the reduced mass the stretch of a bond to one of its atoms is too low, by up to about half where that atom is much the lighter. Reactants and products are each at their lowest found, and apart, from runs that aren't among those timed here. Atoms count as bonded within 1.22 times the sum of their covalent radii plus 0.1 Å, and hollows of different stacking aren't told apart.", "search": "The learned potential PET-MAD began 18 scans and 40 guesses with the bonds half made, and refined the lowest, which it also tried at 24 other places. Another learned potential climbed from 32 copies of the lowest tops. DFT tried 2 of the lowest paths, and a lower one may exist. Moves between sites and conformers are taken to be faster than the step. One calculator jumped between all these structures, which is the likely cause of any warning on its trajectory's energy.", "known_errors": ["Against 15 barriers of small molecules on Ru, Rh, Ir and NiAl, derived from measurements (three are those of functionals that match molecular beams, one of them RPBE), the mean absolute error was 0.41 eV (46% of the mean size) in rev-vdW-DF2, 0.50 (55%) in r²SCAN+rVV10, 0.35 (39%) in optB88-vdW and 0.16 (18%) in RPBE. On average rev-vdW-DF2 put the 7 from the gas 0.56 eV (77%) too low, the 5 splittings on the surface 0.29 eV (31%) too low and the 3 recombinations 0.28 eV (22%) too high. In rev-vdW-DF2, 29 differences between them of over 0.2 eV (0.87 on average) were 58% off, and 86% had the right sign. So rev-vdW-DF2 missed our pass mark (0.2 eV and 25%, with differences under 50% off and 85% right in sign). RPBE met it. Trends between faces are barely tested. No measured case had a halogen, a precursor or a large ligand, or was on Mo or a silicide.", "A random 162 steps were searched again on PET-MAD alone, about three times as hard and from another seed. In rev-vdW-DF2 its top was over 0.1 eV lower (about 14% of a typical barrier) in 24, and that much higher in 11. Only 10 of the lower ones were converged saddles that lead to the products, and those were at most 0.5 eV lower.", "As a test of the program alone, VASP made r²SCAN+rVV10 single points on the same structures for 1099 steps of smaller fragments without spin. Its barriers differed from our DFT code's by a mean 0.004 eV (0.6% of their mean size), and by at most 0.03."], "outcome": "The top is a saddle that was converged on DFT's forces, with a negative curvature along its mode. DFT relaxations from its two sides gave the structures before and after it. Those could stop at 0.05 eV/Å, so either may be a shelf and no true minimum.", "top_above_the_reactants_eV": {"rev-vdW-DF2": 1.11, "r²SCAN+rVV10": 1.17, "optB88-vdW": 1.17, "RPBE": 1.26, "range": "0.15 eV, 13% of their mean size (0.06 eV without RPBE)"}, "reaction_energy_eV": {"rev-vdW-DF2": -0.21, "r²SCAN+rVV10": -0.33, "optB88-vdW": -0.18, "RPBE": 0.01, "range": "0.34 eV, 186% of their mean size (0.15 eV without RPBE)", "signs": "too near zero to tell"}, "rates": {"about": "By transition-state theory, at kT/h over the highest in free energy of the top and the two sides, with no tunnelling, diffusion or count of equivalent paths. Where two fragments meet, a constant is per site, and is to be multiplied by both coverages. The adsorbate's atoms vibrate harmonically on a rigid slab, with imaginary modes and those under 50 cm⁻¹ raised to that, which understates the entropy of what is loosely bound.", "°C": [200, 300, 400], "forward": {"rev-vdW-DF2_zero_point_change_to_the_top_eV": -0.07, "rev-vdW-DF2_prefactor_over_the_top_at_300_°C_per_s": "5.5e+12", "log10_rate_constant_per_s": {"rev-vdW-DF2": [1.6, 3.6, 5.0], "r²SCAN+rVV10": [1.0, 3.1, 4.5], "optB88-vdW": [1.0, 3.1, 4.6], "RPBE": [0.1, 2.3, 3.9], "range": [1.5, 1.3, 1.1], "range_without_RPBE": [0.6, 0.5, 0.5]}}, "backward": {"rev-vdW-DF2_zero_point_change_to_the_top_eV": -0.03, "rev-vdW-DF2_prefactor_over_the_top_at_300_°C_per_s": "1.4e+13", "log10_rate_constant_per_s": {"rev-vdW-DF2": [-0.7, 1.8, 3.5], "r²SCAN+rVV10": [-2.7, 0.1, 2.1], "optB88-vdW": [-1.0, 1.5, 3.3], "RPBE": [0.1, 2.4, 4.0], "range": [2.8, 2.3, 1.9], "range_without_RPBE": [2.0, 1.7, 1.4]}}}, "in_rev-vdW-DF2": {"apart": {"CHCHCH*": "C to 1 Mo and 1 Si; C to 1 Si", "CH*": "C to 1 Mo and 2 Si", "C2H2*": "C to 1 Mo and 1 Si (×2)"}, "along_the_path": {"before": {"eV_against_the_top_on_the_structures_mesh": -0.96, "parting_C1–C3_Å": 1.49, "bonded": "C to 1 Mo and 2 Si; C to 1 Si"}, "top": {"eV_against_the_top_on_the_structures_mesh": 0.0, "parting_C1–C3_Å": 1.83, "bonded": "C to 1 Mo and 2 Si; C to 1 Mo; C to 1 Si"}, "after": {"eV_against_the_top_on_the_structures_mesh": -0.36, "parting_C1–C3_Å": 2.51, "bonded": "C to 1 Mo and 2 Si; C to 1 Mo and 1 Si; C to 1 Si"}}, "at_the_top": {"bonds_to_the_slab_Å": {"C1–Si(s)": [1.91, 1.92], "C1–Mo(s)": [2.3], "C3–Mo(s)": [2.31], "C5–Si(s)": [1.81]}, "own_bonds_Å": {"C1–H2": 1.1, "C1–C3": 1.83, "C3–H4": 1.1, "C3–C5": 1.39, "C5–H6": 1.09}, "bader_charge_e": -2.3, "bader_charges_e": {"C1": -1.41, "H2": 0.1, "C3": -0.23, "H4": 0.02, "C5": -0.81, "H6": 0.04}, "work_function_eV": {"clean": 4.58, "with_it": 4.31}, "d_band_centre_of_the_bonded_atoms_when_clean_eV": -0.28, "largest_move_of_a_slab_atom_Å": 0.64, "wavenumbers_cm-1": "364i 169 300 320 441 493 586 636 684 762 896 955 1067 1240 1280 2914 3026 3046", "structure_Å": "C1 0.00 0.00 0.72; H2 -0.31 0.30 1.73; C3 -0.07 -1.77 1.18; H4 0.85 -1.79 1.79; C5 -1.18 -2.45 1.65; H6 -1.25 -2.90 2.64; Mo(s) -0.11 -1.40 -1.10; Si(s) -1.06 1.09 -0.46; Si(s) 1.80 0.13 0.10; Si(s) -2.07 -2.72 0.09"}}, "doubts": ["Some of these results are doubtful; see the notes after them."], "notes_on_the_results": {"doubts": ["CH* moves distant atoms of the slab by up to 0.46 Å, so its energy may include a change of the face itself.", "The top moves distant atoms of the slab by up to 0.48 Å, so its energy may include a change of the face itself."]}, "run_times": ["a search for a fragment's poses with the learned potential PET-MAD (90 atoms): 680 s on 16 vCPUs (AMD EPYC).", "a search for a step's saddles with the learned potential PET-MAD (90 atoms): 2,163 s on 16 vCPUs (AMD EPYC).", "rev-vdW-DF2 search for a saddle and its ends in our DFT code, with the learned potential PET-MAD choosing the steps (90 atoms): 925 s on 16 vCPUs (AMD EPYC).", "rev-vdW-DF2 relaxation of a slab in our DFT code (84 atoms): 23 s on 16 vCPUs (AMD EPYC).", "rev-vdW-DF2 single point on a slab in our DFT code, with a search for lower electronic states, 3 runs (84 to 90 atoms): 16 to 331 s each on 16 vCPUs (AMD EPYC).", "r²SCAN+rVV10 single point on a slab in our DFT code, with a search for lower electronic states, 2 runs (84 to 90 atoms): 92 to 153 s each on 16 vCPUs (AMD EPYC).", "optB88-vdW single point on a slab in our DFT code, with a search for lower electronic states, 2 runs (84 to 90 atoms): 29 to 71 s each on 16 vCPUs (AMD EPYC).", "RPBE single point on a slab in our DFT code, with a search for lower electronic states, 2 runs (84 to 90 atoms): 41 to 47 s each on 16 vCPUs (AMD EPYC).", "searches for saddles and their ends with a learned potential, and not DFT (90 atoms): 10 s on one shared H100.", "rev-vdW-DF2 force constants of an adsorbate by finite differences in our DFT code (90 atoms): 584 s on 16 vCPUs (AMD EPYC)."]}